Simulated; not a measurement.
{"formula": "SrLa2Sn2", "space_group": "P4/mbm", "property": "optical response and colour of a metal", "method": {"name": "r²SCAN", "program": "dft", "known_error": "In our tests on 21 metals, its reflectance near 633 nm missed the measured one by 4 percentage points in the median, but by 19 to 28 in copper, TiN and AuAl₂, and in an earlier test by 38 in VN."}, "notes": ["The spectrum is that of independent particles, without local fields or spin–orbit coupling. The free electrons' damping isn't calculated, but taken as 0.1 eV. The transitions between bands are smeared by 0.1 eV, and their lifetimes, which would smooth peaks and dips, are left out.", "A reflectance is a flat surface's at normal incidence, and the colour is that of its mirror reflection in daylight. They and ε are means over polarisations. The film is free-standing and has that mean ε, and the sunlight is AM1.5G. The sphere is far smaller than the wavelength, and a value for a range is a mean over photon energy.", "r²SCAN misplaces the f levels of La, so the transitions from or to them are unreliable.", "The lowest plasmon is taken as the first energy at which ε₁ rises through zero with an ε₂ under 2, or under 5 if that zero is sharp. The strongest peak of energy loss can lie far higher. Over 8 eV ε₁ often grazes zero, so the plasmon can be many eV wide, and another zero could have counted. Its energy hasn't been tested against measurement."], "values": {"unscreened_plasma_energy_of_free_electrons_eV": 1.75, "least_unscreened_plasma_energy_over_polarisations_eV": 1.63, "polarisation_of_plasmon_and_onset": "none, as they are those of the mean ε", "lowest_plasmon_eV": 11.97, "interband_onset_eV": null, "reflectance_percent": {"450 nm": 44, "550 nm": 47, "633 nm": 49, "650 nm": 51}, "permittivity_at_633_nm": {"ε1": 2.3, "ε2": 17}, "interband_ε2": {"0.5 eV": 15, "0.75 eV": 15, "1 eV": 18, "1.25 eV": 19, "1.5 eV": 19, "2 eV": 16, "3 eV": 11, "5 eV": 6.6}, "colour_CIELAB": {"L*": 74, "a*": -1, "b*": 2, "C*": 2}, "sunlight_absorbed_by_an_opaque_piece_percent": 53, "daylight_through_a_10_nm_film_percent": 28, "width_of_hyperbolic_range_eV": 0.0, "absorption_of_a_small_sphere_in_water_um2_per_um3": {"400 to 700 nm": 17, "700 to 1350 nm": 4.4}, "mean_interband_ε2_from_800_to_2500_nm": 17}, "structure": {"cell": {"a": 8.503, "c": 4.755}, "sites": [["Sr", "2a", 0, 0, 0], ["La", "4h", 0.1752, 0.6752, 0.5], ["Sn", "4g", 0.3799, 0.8799, 0]], "relaxed_in": "r²SCAN", "starting_structure": "a guess, made by putting other elements into a known structure and scaling its cell"}, "ground_state": {"method": "r²SCAN", "program": "dft", "energy_above_hull_meV_per_atom": 64, "magnetic_order": "none"}, "notes_on_the_results": {"notes": ["The free electrons' plasma energy is 1.75 eV (1.8 across c and 1.6 along c). The mean ε₁ first rises through zero at 0.29 eV, but with an ε₂ of 22 that is too damped to count as a plasmon. The lowest zero that is sharp, or has little loss, is the plasmon at 11.97 eV.", "Up to 8 eV, the mean ε₂ of the transitions between bands has local peaks of 21 at 1.8 eV and 7.6 at 5.6 eV. It is already over 1 at 0.3 eV, the lowest energy that is looked at, so no onset is given. A clear window, in which it stays under 1 just above the plasmon, is looked for only where the plasmon lies under 5 eV.", "At 633 nm, by axis, ε is 4.3 + 17i across c and −1.8 + 19i along c. Depending on the polarisation, it reflects 47% across c and 55% along c, a contrast of 8 points.", "The absorption of a small sphere of it in water has no strong, clear peak between 0.5 and 5 eV, but rises to 78 μm² per μm³ by 5 eV. The sphere's plasmon needs ε₁ near −3.5 and a small ε₂.", "From 2.42 eV to 3.40 eV, ε₁ is negative for one polarisation and positive for another, and that is the widest of several such stretches. But to count as hyperbolic it has to be larger in size than ε₂ in both, and no such range is 0.05 eV wide. Within that stretch it comes nearest at 2.64 eV, where ε is −2.4 + 13i across c and 3.2 + 10i along c."]}, "run_times": {"this_property": ["r²SCAN single point with independent-particle optics (10 atoms, 225 k-points, 212 bands, k·p interpolation between the k-points): 2.5 min on 4 vCPUs (AMD EPYC)."]}}